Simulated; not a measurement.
{"formula": "Zr3AgC", "space_group": "Cmcm", "property": "optical response and colour of a metal", "method": {"name": "r²SCAN", "program": "dft", "known_error": "In our tests on 21 metals, its reflectance near 633 nm missed the measured one by 4 percentage points in the median, but by 19 to 28 in copper, TiN and AuAl₂, and in an earlier test by 38 in VN."}, "notes": ["The spectrum is that of independent particles, without local fields or spin–orbit coupling. The free electrons' damping isn't calculated, but taken as 0.1 eV. The transitions between bands are smeared by 0.1 eV, and their lifetimes, which would smooth peaks and dips, are left out.", "A reflectance is a flat surface's at normal incidence, and the colour is that of its mirror reflection in daylight. They and ε are means over polarisations. The film is free-standing and has that mean ε, and the sunlight is AM1.5G. The sphere is far smaller than the wavelength, and a value for a range is a mean over photon energy.", "r²SCAN puts the filled d bands of Ag too high, so any transitions from them begin too low, in a true metal by some tenths of an eV.", "The lowest plasmon is taken as the first energy at which ε₁ rises through zero with an ε₂ under 2, or under 5 if that zero is sharp. The strongest peak of energy loss can lie far higher. Over 8 eV ε₁ often grazes zero, so the plasmon can be many eV wide, and another zero could have counted. Its energy hasn't been tested against measurement."], "values": {"unscreened_plasma_energy_of_free_electrons_eV": 2.89, "least_unscreened_plasma_energy_over_polarisations_eV": 2.6, "polarisation_of_plasmon_and_onset": "along a", "lowest_plasmon_eV": 14.89, "interband_onset_eV": null, "reflectance_percent": {"450 nm": 40, "550 nm": 46, "633 nm": 55, "650 nm": 55}, "permittivity_at_633_nm": {"ε1": -3.5, "ε2": 17}, "interband_ε2": {"0.5 eV": 49, "0.75 eV": 36, "1 eV": 33, "1.25 eV": 29, "1.5 eV": 26, "2 eV": 16, "3 eV": 11, "5 eV": 8.4}, "plasmonic_quality_−ε1/ε2_at_633_nm": 0.2, "colour_CIELAB": {"L*": 74, "a*": 6, "b*": 9, "C*": 11}, "sunlight_absorbed_by_an_opaque_piece_percent": 47, "daylight_through_a_10_nm_film_percent": 36, "width_of_hyperbolic_range_eV": 0.0, "absorption_of_a_small_sphere_in_water_um2_per_um3": {"400 to 700 nm": 19, "700 to 1350 nm": 5.4}, "mean_interband_ε2_from_800_to_2500_nm": 33}, "structure": {"cell": {"a": 3.371, "b": 11.924, "c": 9.128}, "sites": [["Zr", "4c", 0, 0.0489, 0.25], ["Zr", "8f", 0, 0.3764, 0.0518], ["Ag", "4c", 0, 0.7484, 0.25], ["C", "4a", 0, 0, 0]], "relaxed_in": "r²SCAN", "starting_structure": "a calculated one from the Alexandria database"}, "ground_state": {"method": "r²SCAN", "program": "dft", "energy_above_hull_meV_per_atom": 16, "magnetic_order": "none"}, "notes_on_the_results": {"notes": ["The free electrons' plasma energy is 2.89 eV (3.4 along a, 2.6 along b and 2.6 along c). The plasmon is given for light polarised along a, where the crystal conducts best. That polarisation's ε₁ first rises through zero at 0.91 eV, but with an ε₂ of 32 that is too damped to count as a plasmon. The lowest zero that is sharp, or has little loss, is the plasmon at 14.89 eV.", "For light polarised along a, the ε₂ of the transitions between bands is already over 1 at 0.3 eV, the lowest energy that is looked at, so no onset is given. A clear window, in which it stays under 1 just above the plasmon, is looked for only where the plasmon lies under 5 eV.", "At 633 nm, depending on the polarisation, it reflects 53% along a, 56% along b and 57% along c, a contrast of 3 points by the unrounded values.", "The absorption of a small sphere of it in water has no strong, clear peak between 0.5 and 5 eV, but rises to 47 μm² per μm³ by 5 eV. The sphere's plasmon needs ε₁ near −3.5 and a small ε₂.", "From 4.65 eV to 6.13 eV, ε₁ is negative for one polarisation and positive for another, and that is the widest of several such stretches. But to count as hyperbolic it has to be larger in size than ε₂ in both, and no such range is 0.05 eV wide. Within that stretch it comes nearest at 5.56 eV, where ε is −1.9 + 7.5i along a, 1.2 + 9.1i along b and 2.0 + 7.9i along c."]}, "run_times": {"this_property": ["r²SCAN single point with independent-particle optics (10 atoms, 432 k-points, 216-point k-mesh for the optics, 146 bands, k·p interpolation between the k-points): 2.5 min on 4 vCPUs (Intel Xeon)."]}}